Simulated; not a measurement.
{"formula": "Mn5Fe3", "space_group": "Cmmm", "property": "surface energy and work function", "of": {"face": "(2 2 1)", "termination": "Mn5Fe3, with Mn5Fe3 at 2.13 Å beneath it as cut"}, "method": {"name": "r²SCAN on a slab", "program": "dft", "known_error": "In our r²SCAN tests on four faces of Fe and Ni, work functions were 0.25 to 1.0 eV too low, and Fe's mean surface energy matched measurement; other magnets' are untested."}, "notes": ["The slab was started in the crystal's magnetic order, and no other was tried at the face.", "The surface stress is rough: in our test on one face of a metal, it went from 0.8 to 1.9 N/m with the mesh and the thickness.", "The moments are sizes, for each element's outermost atoms, however deep those lie. Each is within a sphere whose radius is about 0.4 of its atom's shortest bond, so a change in that bond at the face changes the value by that alone.", "The cut breaks 29.4 Mn–Fe (2.61 to 2.75 Å), 16.8 Mn–Mn (2.55 to 2.71 Å) and 4.2 Fe–Fe (2.48 Å) bonds per nm², for the two new faces together.", "The slab is bare and stoichiometric. A learned potential (PET-OMat) chose its cut and starting positions, from which r²SCAN relaxed it. A reconstruction may have been missed, and no other thickness was tried.", "The remaining notes are on the crystal's structure and ground state.", "r²SCAN puts the magnetic metals Cr, Fe and Co too low in energy beside many of their compounds, so one that has been made can seem unstable, most of all where that element is among its competing phases.", "r²SCAN can give a metal moments that are too large, or that the real one lacks, and can choose the wrong order.", "r²SCAN's large moments on Mn made several metals' volumes over 5% too large in our tests."], "values": {"surface_energy_J_per_m2": 2.01, "work_function_eV": 4.65, "tensile_surface_stress_averaged_over_directions_N_per_m": 0.2, "outer_atoms_move_out_from_slab_middle_A": {"Fe": -0.08, "Mn": {"least": 0.03, "greatest": 0.15}}, "moment_within_spheres_of_topmost_atoms_μB": {"Fe": 2.75, "Mn": {"least": 3.59, "greatest": 3.93}}, "their_moment_within_spheres_in_the_crystal_μB": {"Fe": 2.43, "Mn": {"least": 3.12, "greatest": 3.67}}}, "structure": {"cell": {"a": 7.511, "b": 7.818, "c": 3.449}, "sites": [["Mn", "2a", 0, 0, 0], ["Mn", "4e", 0.25, 0.25, 0], ["Mn", "4j", 0, 0.2441, 0.5], ["Fe", "2b", 0.5, 0, 0], ["Fe", "4h", 0.2629, 0, 0.5]], "relaxed_in": "r²SCAN", "starting_structure": "a calculated one from the Alexandria database", "slab": {"atoms": 48, "thickness_A": 12.8, "surface_cell": {"a": 5.42, "b": 8.77, "gamma": 88.6}}}, "ground_state": {"method": "r²SCAN", "program": "dft", "energy_above_hull_meV_per_atom": 71, "magnetic_order": "ferrimagnetic"}, "run_times": {"this_property": ["The learned potential PET-OMat, first guess at the structure, which DFT may not use (8 atoms): 12 s on 4 vCPUs (AMD EPYC).", "The learned potential PET-OMat, screening and relaxations of candidate slabs, 3 runs (at most 96 atoms): from 37 s (1 face) to 2.6 min (12 faces) on 16 vCPUs (AMD EPYC), summing to 3.9 min.", "r²SCAN relaxation in a fixed cell, 4 runs (spin-polarised, cell with vacuum): from 66 s (24 atoms, 55 k-points, 5 steps) to 4.0 min (48 atoms, 35 k-points, 6 steps) on 16 vCPUs (AMD EPYC), summing to 8.9 min.", "r²SCAN single point, 7 runs (spin-polarised): from 33 s (8 atoms, 1,920 k-points) to 5.0 min (48 atoms, 70 k-points, cell with vacuum) on 16 vCPUs (AMD EPYC), summing to 12 min.", "Together these used 6.7 vCPU-hours.", "These runs were for 4 cuts of its faces together."]}}